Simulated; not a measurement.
{"material": "amorphous Ge₄₈Se₃₈Te₁₄", "family": "selector and phase-change alloys", "design": {"base": "Ge", "second": "Te", "second_percent": 14, "third": "Se", "third_percent": 38, "fourth": null, "fourth_percent": 0}, "nominal_atomic_percent": {"Ge": 48.0, "Se": 38.0, "Te": 14.0}, "method": "One cell of this glass, which learned potentials quenched from the melt and DFT then relaxed. One cell's values scatter about the glass's. The melts were cooled under a load, which was chosen to bring six trial glasses near their measured densities. So fast a quench leaves more disorder than a real glass has, and the composition may really crystallise or unmix. VASP then calculated the cells in r²SCAN+rVV10 at one k-point, without spin. A cell counts as relaxed if no force is over 0.15 eV/Å. A learned potential proposes how the ions follow a strain or a field, and directions in which it slides are pinned. That can leave one cell's modulus a fifth too high. The moduli are Voigt's averages, an upper bound. Neighbours are counted within 0.4 Å of the sum of their covalent radii but not across four-membered rings, and their means are over the atoms. The mean bond length averages each kind of bond's median. The formation energy is from the elements' crystals and molecules, whose runs had their own cutoff and k-meshes, with no correction. The electrons' responses are plain r²SCAN's. The spectrum is of independent electrons on a finer mesh, with the empty bands raised by HSE06's shift. Tauc's line is fitted where α is 100,000 to 400,000 per cm. The index is at 1550 nm, from that spectrum alone. The index leaves out the defects' absorption, below the Tauc gap or under 0.25 eV in r²SCAN. A nearly gapless cell's index can be a fifth from the others'.", "check_against_measurements": {"summary": "Against measurements on chalcogenide films and glasses, this method's mean error, and its root-mean-square error in a change, were: density 3% low and 4% (32 cases, and 1 with no value); Young's modulus 14% low and 20% (32 cases); index 7% high and 11% (18 cases); dielectric constant κ 4% high and 24% (8 cases, and 2 with no value); Tauc gap 22% low and 29% (27 cases). Over amorphous materials of all sorts, they were 1% high and 2% for 50 bond lengths, and 1% high and 13% for 53 coordination numbers. Between like materials the Tauc gap did no better than predicting no change. There were too few cases to judge dielectric constant κ. No formation energy or thermal conductivity was compared.", "properties": {"density": {"bar": "met", "least_change_taken_as_resolved": "10%"}, "Young's modulus": {"bar": "missed, with an error in a change of 20%, against a bar of 13% and 44% for predicting no change", "least_change_taken_as_resolved": "22%"}, "refractive index": {"bar": "missed, with an error in a change of 11%, against a bar of 3.5% and 22% for predicting no change", "least_change_taken_as_resolved": "13%"}, "mean bond length": {"bar": "missed, with an error in a change of 2.7% among films, against a bar of 2% and 22% for predicting no change", "least_change_taken_as_resolved": "4%"}, "mean coordination number": {"bar": "missed, with an error in a change of 13% (15% among films), against a bar of 10% and 69% for predicting no change", "least_change_taken_as_resolved": "17%"}}, "failed": {"Tauc gap, between like materials": "an error in a change of 29%, against a bar of 9% and 24% for predicting no change"}}, "atoms_in_the_cell": {"Ge": 48, "Se": 38, "Te": 14}, "density_g_per_cm3": 4.943, "youngs_modulus_gpa": 30.766, "mean_coordination": 2.92, "mean_bond_length_angstrom": 2.527, "formation_energy_ev_per_atom": -0.083, "static_dielectric_constant": 21.281, "refractive_index": 3.582, "tauc_gap_ev": 0.989, "bulk_modulus_gpa": 23.354, "shear_modulus_gpa": 12.014, "electronic_dielectric_constant": 11.242, "hse06_gap_between_levels_at_gamma_ev": 0.91, "failures": [], "structure_from_the_learned_potential": {"cubic_cell_side_angstrom": 14.088, "positions_angstrom": {"Ge": [[1.797, 12.798, 10.674], [13.707, 3.111, 10.905], [6.534, 5.381, 4.843], [13.182, 10.905, 1.02], [11.436, 11.522, 2.71], [9.163, 12.115, 1.649], [2.472, 7.842, 1.159], [7.831, 4.154, 11.056], [6.269, 10.852, 5.833], [10.527, 8.522, 0.785], [12.336, 7.344, 12.155], [9.584, 13.767, 13.882], [7.354, 8.071, 12.286], [12.659, 12.742, 9.335], [13.936, 11.816, 5.504], [2.951, 6.581, 9.577], [8.394, 0.982, 9.692], [7.071, 7.772, 8.068], [10.271, 6.835, 9.941], [5.32, 7.242, 9.854], [2.86, 13.707, 13.982], [8.754, 9.289, 3.726], [7.241, 3.089, 4.279], [9.761, 3.797, 12.77], [0.291, 8.768, 0.444], [2.466, 3.847, 1.104], [8.015, 9.877, 1.351], [5.253, 11.281, 10.107], [0.176, 1.362, 4.189], [5.163, 5.821, 2.81], [10.648, 5.507, 3.505], [1.693, 6.88, 11.74], [2.556, 1.996, 13.015], [14.005, 7.433, 7.46], [12.221, 3.015, 0.046], [9.256, 13.405, 11.379], [10.277, 2.518, 8.581], [5.097, 2.139, 3.336], [11.393, 1.947, 3.269], [0.946, 2.522, 8.718], [2.386, 11.891, 3.385], [5.682, 9.528, 2.243], [6.19, 0.517, 6.736], [13.861, 11.151, 7.902], [5.321, 3.91, 8.107], [5.807, 14.003, 12.746], [13.324, 4.771, 6.113], [6.487, 0.542, 1.984]], "Se": [[11.536, 0.673, 0.737], [3.149, 11.885, 12.388], [5.056, 3.796, 1.424], [11.211, 2.716, 10.966], [6.203, 7.321, 1.329], [0.774, 10.139, 4.13], [5.032, 9.072, 11.438], [0.095, 1.757, 12.922], [11.403, 10.451, 13.531], [7.659, 1.238, 13.98], [4.909, 5.83, 6.451], [7.169, 13.343, 8.489], [3.303, 6.478, 13.448], [1.477, 13.554, 5.367], [5.008, 12.929, 0.951], [11.848, 12.703, 4.744], [8.149, 1.748, 6.051], [12.679, 9.143, 8.407], [3.535, 9.967, 1.226], [13.677, 12.643, 11.47], [8.471, 8.607, 10.069], [5.16, 12.92, 5.366], [11.148, 9.147, 3.266], [13.471, 6.964, 5.182], [12.96, 3.64, 2.276], [5.107, 9.189, 4.574], [6.499, 2.171, 10.603], [13.253, 5.388, 8.434], [13.944, 5.286, 12.176], [3.084, 4.24, 9.386], [9.986, 6.243, 12.437], [6.126, 5.807, 11.716], [5.572, 9.877, 7.934], [12.706, 7.08, 0.613], [2.25, 7.748, 7.605], [0.745, 9.032, 12.16], [4.335, 1.948, 6.876], [8.183, 13.578, 3.258]], "Te": [[10.4, 11.637, 9.85], [0.71, 13.012, 1.357], [2.248, 11.232, 8.666], [7.285, 11.798, 12.067], [8.837, 10.893, 5.792], [2.792, 1.096, 10.359], [2.318, 1.518, 2.514], [1.329, 3.355, 5.658], [2.632, 6.367, 3.316], [8.694, 6.902, 4.983], [11.01, 3.784, 5.576], [12.753, 0.837, 7.98], [9.059, 3.603, 2.416], [8.649, 4.961, 8.7]]}}, "structure_relaxed_by_dft": {"cubic_cell_side_angstrom": 14.06, "positions_angstrom": {"Ge": [[1.846, 12.752, 10.676], [13.835, 3.098, 10.916], [6.561, 5.354, 4.847], [12.86, 11.141, 0.206], [11.515, 11.408, 2.389], [9.175, 12.088, 1.637], [2.342, 7.922, 1.126], [7.871, 4.141, 11.027], [6.27, 10.848, 5.876], [10.479, 7.776, 1.244], [12.017, 7.748, 12.296], [9.573, 13.781, 13.875], [7.467, 8.048, 12.291], [12.64, 12.775, 9.219], [13.946, 11.747, 5.396], [2.925, 6.598, 9.582], [8.391, 1.017, 9.688], [7.073, 7.733, 8.077], [10.302, 6.853, 9.988], [5.31, 7.259, 9.868], [2.774, 13.681, 0.046], [8.773, 9.322, 3.64], [7.252, 3.051, 4.212], [9.867, 3.699, 12.729], [0.145, 8.939, 0.458], [2.424, 4.072, 1.192], [7.986, 9.911, 1.212], [5.241, 11.268, 10.144], [0.142, 1.281, 4.128], [5.172, 5.832, 2.824], [10.625, 5.619, 3.416], [1.58, 6.824, 11.686], [2.634, 2.012, 13.069], [13.922, 7.368, 7.475], [12.24, 3.087, 0.061], [9.251, 13.431, 11.387], [10.285, 2.524, 8.549], [5.011, 2.116, 3.401], [11.217, 2.002, 3.201], [1.103, 2.506, 8.712], [2.554, 11.759, 3.435], [5.721, 9.517, 2.307], [6.206, 0.551, 6.741], [13.82, 11.122, 7.829], [5.393, 3.917, 8.153], [5.72, 13.912, 12.713], [13.234, 4.73, 6.069], [6.501, 0.597, 2.006]], "Se": [[11.545, 0.707, 0.7], [3.125, 11.836, 12.462], [5.028, 3.816, 1.439], [11.328, 2.646, 10.91], [6.208, 7.313, 1.333], [0.959, 9.995, 4.229], [5.095, 9.062, 11.477], [0.161, 1.789, 12.981], [10.672, 9.614, 13.562], [7.612, 1.248, 13.93], [4.947, 5.834, 6.469], [7.143, 13.344, 8.5], [3.234, 6.548, 13.401], [1.507, 13.521, 5.353], [5.029, 12.916, 0.963], [11.884, 12.58, 4.485], [8.169, 1.754, 6.046], [12.685, 9.097, 8.5], [3.573, 9.971, 1.267], [13.647, 12.714, 11.359], [8.487, 8.644, 10.034], [5.178, 12.919, 5.377], [11.206, 9.147, 3.319], [13.302, 6.965, 5.202], [12.858, 3.696, 2.312], [5.082, 9.192, 4.627], [6.47, 2.201, 10.576], [13.164, 5.297, 8.417], [13.791, 5.31, 11.995], [3.198, 4.246, 9.535], [9.902, 6.172, 12.463], [6.16, 5.82, 11.721], [5.595, 9.863, 7.984], [12.783, 6.952, 0.605], [2.214, 7.542, 7.48], [0.649, 8.988, 12.101], [4.344, 1.95, 6.963], [8.216, 13.582, 3.239]], "Te": [[10.403, 11.654, 9.851], [0.829, 12.709, 1.501], [2.242, 11.206, 8.632], [7.288, 11.775, 12.055], [8.828, 10.862, 5.793], [2.913, 1.04, 10.386], [2.239, 1.682, 2.436], [1.28, 3.38, 5.537], [2.583, 6.356, 3.264], [8.697, 6.957, 4.934], [10.895, 3.845, 5.505], [12.803, 0.885, 7.857], [8.976, 3.76, 2.311], [8.701, 4.974, 8.656]]}}, "run_times": ["melt and quench on a learned NEP in LAMMPS, and an anneal on PET-MAD-S 1.6, 6 runs (100 atoms): 741 to 1,257 s each on 4 vCPUs (AMD EPYC, Intel Xeon).", "r²SCAN+rVV10 relaxation in VASP, 6 runs (100 atoms): 413 to 1,006 s each on 16 vCPUs (AMD EPYC, Intel Xeon).", "r²SCAN response to a field in VASP, with no result, 2 runs: 92 to 5,742 s each on 16 vCPUs (AMD EPYC).", "r²SCAN+rVV10 elastic constants in VASP, 6 runs (100 atoms): 644 to 1,448 s each on 16 vCPUs (AMD EPYC, Intel Xeon).", "HSE06 levels in VASP, 4 runs (100 atoms): 111 to 236 s each on 16 vCPUs (AMD EPYC, Intel Xeon).", "r²SCAN optical spectrum in VASP, 4 runs (100 atoms): 358 to 863 s each on 16 vCPUs (AMD EPYC, Intel Xeon).", "r²SCAN response to a field in VASP, 2 runs (100 atoms): 2,691 to 2,714 s each on 16 vCPUs (AMD EPYC).", "r²SCAN+rVV10 force constants in VASP, 2 runs (100 atoms): 473 to 790 s each on 16 vCPUs (AMD EPYC, Intel Xeon)."]}